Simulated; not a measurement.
{"formula": "CaThP2", "space_group": "R-3m", "property": "relaxed structure and formation energy", "method": {"name": "r²SCAN+rVV10", "program": "our DFT code"}, "notes": ["A learned potential took the relaxation's first steps, and DFT finished it. No distortion of lower symmetry was looked for, except any that an order of spins or orbitals brings, so the crystal may be unstable against one.", "The values with spin–orbit coupling rest on a further run, with no atom moved. All the others leave it out. In our tests on ThN and ThTe, the coupling raised the formation energy by 0.01 eV per atom in our DFT code, but by 0.06 and 0.03 in VASP.", "The hull is built from a list of measured and predicted phases of these elements, in the same method. Most of those were relaxed by a learned potential and then loosely by DFT, which in a few left the potential's cell as it was.", "In our tests the cohesive energies of Th to Cm missed by up to 1 eV per atom.", "The formation energy is relative to fcc Ca, fcc Th and black P (measured enthalpies usually start from red P or else from white P, which lies higher).", "Thorium has no stable isotope, so this crystal is radioactive."], "caution": "Some of these results are doubtful; see the notes after them.", "values": {"formation_energy_eV_per_atom": -1.625, "energy_above_hull_meV_per_atom": 0, "cohesive_energy_eV_per_atom": 5.54, "band_gap_eV": 0.66, "gap_is_direct": false, "least_direct_gap_eV": 0.99, "density_g_per_cm3": 5.45, "volume_Å3_per_atom": 25.46, "magnetic_order": "none", "formation_energy_with_spin_orbit_eV_per_atom": -1.627, "band_gap_with_spin_orbit_eV": 0.6, "least_direct_gap_with_spin_orbit_eV": 0.91, "dimensions_of_bonding": 3, "is_polar": false, "nearest_neighbours_Å": {"Th–P": 2.9, "Ca–P": 2.98}, "neighbours": {"Ca": "6 P at 2.98 Å [CaP₆ octahedron]", "Th": "6 P at 2.90 Å [ThP₆ octahedron]", "P": "3 Th at 2.90 Å and 3 Ca at 2.98 Å"}, "lowest_mixture_of_other_formulas": [{"formula": "Ca3Th5P8", "space_group": "R-3m", "share_of_atoms": 0.8, "formation_energy_eV_per_atom": -1.659, "structure_is_from": "Alexandria"}, {"formula": "CaP", "space_group": "P-62m", "share_of_atoms": 0.2, "formation_energy_eV_per_atom": -1.288, "structure_is_from": "the Materials Project"}], "energy_above_that_mixture_meV_per_atom": -40}, "structure": {"cell": {"a": 4.186, "c": 20.13}, "sites": [["Ca", "3a", 0, 0, 0], ["Th", "3b", 0, 0, 0.5], ["P", "6c", 0, 0, 0.2465]], "relaxed_in": "r²SCAN+rVV10", "before_relaxation": {"source": "a calculated one from the Alexandria database", "space_group": "R-3m", "cell": {"a": 4.196, "c": 20.174}, "sites": [["Ca", "3a", 0, 0, 0], ["Th", "3b", 0, 0, 0.5], ["P", "6c", 0, 0, 0.2461]]}}, "notes_on_the_results": {"notes": ["With a gap as narrow as this crystal's, r²SCAN+rVV10 can put the wrong valley lowest, as it does in Ge.", "Through its 6 P, Ca shares edges with 6 Ca and 6 Th, and corners with 6 Th. Through its 6 P, Th shares edges with 6 Ca and 6 Th, and corners with 6 Ca.", "Another structure of this formula, one from Alexandria in space group I4_1/amd, lies 3 meV per atom above the crystal, which counts as a tie, and has nearly the same volume.", "The relaxed crystal is itself among the listed phases, one from Alexandria.", "No moments survive from a start with parallel spins.", "The band gap is indirect, from Γ to the zone-boundary point k = (0, 0.5, 1). The least direct gap lies at the zone-boundary point k = (0, 0.5, 1). Here k is in the reciprocal axes of the conventional cell.", "At its size, the gap in r²SCAN+rVV10 is typically 20 to 40% too narrow, by our tests, and can be under half the real one."], "on_the_method": {"known_error": "On compounds with a large volume per atom in our tests, it missed measured formation enthalpies by 0.06 eV per atom and volumes by 1.7% on average. Its competing phases and elements may have used any of our builds. Put on one zero, their energies agreed within 0.13 meV per atom in nine of ten, but about one magnetic run in fifty ended in another state."}}, "run_times": {"relaxation_and_ground_state": ["The learned potential PET-MAD, first guess at the structure, which DFT may not use (4 atoms): 15 s on 4 vCPUs (AMD EPYC).", "Our DFT code, r²SCAN+rVV10 single point, 3 runs (4 atoms): from 6 s (108 k-points, spin-polarised) to 8 s (108 k-points) on 4 vCPUs (Intel Xeon), summing to 22 s.", "Our DFT code, r²SCAN+rVV10 relaxation (4 atoms, 196 k-points, 4 steps): 8 s on 4 vCPUs (Intel Xeon).", "Our DFT code, r²SCAN+rVV10 single point with band energies, 2 runs (4 atoms, 256 k-points): 8 s (bands at 32 k-points) and 9 s (bands at 150 k-points) on 4 vCPUs (Intel Xeon).", "Our DFT code, r²SCAN+rVV10+SOC single point with band energies (4 atoms, 108 k-points, bands at 10 k-points): 9 s on 4 vCPUs (Intel Xeon).", "Together these used 4.7 vCPU-minutes."]}}